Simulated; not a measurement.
{"material": "amorphous Al₂O₃ on GaN", "family": "amorphous insulators on GaN and silicon carbide", "design": {"channel": "GaN", "host": "Al", "guest": "Al", "share": 0.1, "nitrogen": 0}, "what": "one periodic stack of amorphous Al₂O₃ and GaN(0001), with two interfaces", "formula": "Al52Ga120H18N120O87", "method": "Quenched from the melt with the learned potential PET-MAD, and partly relaxed in r²SCAN with the channel's inner planes held. The barriers use this stack's line-up, HSE06 edges for the channel, and dielectric-dependent PBE0 edges for the vibrating glass. The channel is two mirrored halves, whose backs are capped with hydrogen and face each other across a gap.", "check_against_measurements": {"summary": "Barriers for holes were compared with 18 photoemission values from three groups, mostly of simple oxides on GaN. A change of insulator within one group's values was 0.63 eV off, against 1.03 eV for predicting no change, but among the metal oxides alone it was hardly better than predicting no change. Barriers for electrons failed the same check (1.6 eV off, no better than no change), and oxynitrides, the interface's own dipole and the other properties are unchecked.", "properties": {"barrier for holes": {"bar": "missed, with an error in a change of 0.63 eV, where 0.5 was allowed and predicting no change gives 1.03", "least_change_taken_as_resolved": "0.65 eV"}}, "failed": {"barrier for electrons": "an error in a change of 1.63 eV, against a bar of 0.50 and 1.60 for predicting no change"}}, "caveats": ["The hybrid's gaps of these glasses can miss those of real films by about 2 eV either way. Silica's is 9.9 eV against a measured 8.9 (Afanas'ev and Stesmans, 2000), and MgO's barriers on GaN are 2.3 eV for holes and 0.1 for electrons, against a measured 1.2 and 2.8 (Supardan and colleagues, 2019)."], "caution": "Some of these results are doubtful; see the notes after them.", "against_photoemission": "In this design's mean, the insulator's conduction edge over the channel's valence edge is 0.30 eV above the median of 3 series of measurements (whose values span 0.8 eV), and the barrier for holes is within 0.1 eV of the median of 2 series of measurements (whose values span 0.8 eV).", "quench_ps": 13.8, "barriers_ev": {"electrons": 2.428, "holes": 1.668}, "r2scan_gap_at_one_k_point_ev": 1.827, "largest_force_left_ev_angstrom": 0.111, "structure_from_learned_potential": {"lattice_angstrom": [[9.567, 5.524, 0.0], [-9.567, 5.524, 0.0], [0.0, 0.0, 45.487]], "sites_fractional": [["Ga", 0.0073, 0.5027, 0.6176], ["Ga", 0.1635, 0.8281, 0.6179], ["Ga", 0.9987, 0.0042, 0.6178], ["Ga", 0.1615, 0.3319, 0.6179], ["Ga", 0.3352, 0.6709, 0.613], ["Ga", 0.3393, 0.1672, 0.6155], ["Ga", 0.497, 0.5, 0.6162], ["Ga", 0.6578, 0.8263, 0.6161], ["Ga", 0.5051, 0.0009, 0.6186], ["Ga", 0.6741, 0.3397, 0.6169], ["Ga", 0.8372, 0.6759, 0.6179], ["Ga", 0.8324, 0.1707, 0.6154], ["N", 0.167, 0.6677, 0.6014], ["N", 0.3341, 0.9965, 0.6047], ["N", 0.1694, 0.1675, 0.6036], ["N", 0.3292, 0.4981, 0.6022], ["N", 0.5028, 0.8386, 0.6014], ["N", 0.5047, 0.3371, 0.6025], ["N", 0.6658, 0.6639, 0.6026], ["N", 0.8276, 0.9976, 0.6032], ["N", 0.6651, 0.1689, 0.6021], ["N", 0.8406, 0.5087, 0.6042], ["N", 0.0042, 0.8405, 0.603], ["N", 0.0023, 0.3356, 0.6016], ["Ga", 0.1658, 0.6665, 0.5592], ["Ga", 0.3335, 0.9986, 0.5605], ["Ga", 0.1667, 0.1667, 0.5602], ["Ga", 0.3322, 0.4988, 0.5595], ["Ga", 0.5012, 0.8352, 0.559], ["Ga", 0.5013, 0.3343, 0.5597], ["Ga", 0.6669, 0.6661, 0.5597], ["Ga", 0.8326, 0.9996, 0.5601], ["Ga", 0.6661, 0.1666, 0.5597], ["Ga", 0.8348, 0.5015, 0.5606], ["Ga", 0.001, 0.8346, 0.5602], ["Ga", 0.001, 0.3342, 0.5594], ["N", 0.0, 0.5, 0.5457], ["N", 0.1667, 0.8333, 0.5457], ["N", 0.0, 0.0, 0.5457], ["N", 0.1667, 0.3333, 0.5457], ["N", 0.3333, 0.6667, 0.5457], ["N", 0.3333, 0.1667, 0.5457], ["N", 0.5, 0.5, 0.5457], ["N", 0.6667, 0.8333, 0.5457], ["N", 0.5, 0.0, 0.5457], ["N", 0.6667, 0.3333, 0.5457], ["N", 0.8333, 0.6667, 0.5457], ["N", 0.8333, 0.1667, 0.5457], ["Ga", 0.0, 0.5, 0.5026], ["Ga", 0.1667, 0.8333, 0.5026], ["Ga", 0.0, 0.0, 0.5026], ["Ga", 0.1667, 0.3333, 0.5026], ["Ga", 0.3333, 0.6667, 0.5026], ["Ga", 0.3333, 0.1667, 0.5026], ["Ga", 0.5, 0.5, 0.5026], ["Ga", 0.6667, 0.8333, 0.5026], ["Ga", 0.5, 0.0, 0.5026], ["Ga", 0.6667, 0.3333, 0.5026], ["Ga", 0.8333, 0.6667, 0.5026], ["Ga", 0.8333, 0.1667, 0.5026], ["N", 0.1667, 0.6667, 0.4886], ["N", 0.3333, 1.0, 0.4886], ["N", 0.1667, 0.1667, 0.4886], ["N", 0.3333, 0.5, 0.4886], ["N", 0.5, 0.8333, 0.4886], ["N", 0.5, 0.3333, 0.4886], ["N", 0.6667, 0.6667, 0.4886], ["N", 0.8333, 1.0, 0.4886], ["N", 0.6667, 0.1667, 0.4886], ["N", 0.8333, 0.5, 0.4886], ["N", 0.0, 0.8333, 0.4886], ["N", 1.0, 0.3333, 0.4886], ["Ga", 0.1667, 0.6667, 0.4455], ["Ga", 0.3333, 1.0, 0.4455], ["Ga", 0.1667, 0.1667, 0.4455], ["Ga", 0.3333, 0.5, 0.4455], ["Ga", 0.5, 0.8333, 0.4455], ["Ga", 0.5, 0.3333, 0.4455], ["Ga", 0.6667, 0.6667, 0.4455], ["Ga", 0.8333, 1.0, 0.4455], ["Ga", 0.6667, 0.1667, 0.4455], ["Ga", 0.8333, 0.5, 0.4455], ["Ga", 0.0, 0.8333, 0.4455], ["Ga", 1.0, 0.3333, 0.4455], ["N", 0.0, 0.5, 0.4315], ["N", 0.1667, 0.8333, 0.4315], ["N", 0.0, 0.0, 0.4315], ["N", 0.1667, 0.3333, 0.4315], ["N", 0.3333, 0.6667, 0.4315], ["N", 0.3333, 0.1667, 0.4315], ["N", 0.5, 0.5, 0.4315], ["N", 0.6667, 0.8333, 0.4315], ["N", 0.5, 0.0, 0.4315], ["N", 0.6667, 0.3333, 0.4315], ["N", 0.8333, 0.6667, 0.4315], ["N", 0.8333, 0.1667, 0.4315], ["Ga", 0.0, 0.5, 0.3884], ["Ga", 0.1667, 0.8333, 0.3884], ["Ga", 0.0, 0.0, 0.3884], ["Ga", 0.1667, 0.3333, 0.3884], ["Ga", 0.3333, 0.6667, 0.3884], ["Ga", 0.3333, 0.1667, 0.3884], ["Ga", 0.5, 0.5, 0.3884], ["Ga", 0.6667, 0.8333, 0.3884], ["Ga", 0.5, 0.0, 0.3884], ["Ga", 0.6667, 0.3333, 0.3884], ["Ga", 0.8333, 0.6667, 0.3884], ["Ga", 0.8333, 0.1667, 0.3884], ["N", 0.1667, 0.6667, 0.3744], ["N", 0.3333, 1.0, 0.3744], ["N", 0.1667, 0.1667, 0.3744], ["N", 0.3333, 0.5, 0.3744], ["N", 0.5, 0.8333, 0.3744], ["N", 0.5, 0.3333, 0.3744], ["N", 0.6667, 0.6667, 0.3744], ["N", 0.8333, 1.0, 0.3744], ["N", 0.6667, 0.1667, 0.3744], ["N", 0.8333, 0.5, 0.3744], ["N", 0.0, 0.8333, 0.3744], ["N", 1.0, 0.3333, 0.3744], ["H", 0.3333, 1.0, 0.3519], ["H", 0.1667, 0.1667, 0.3519], ["H", 0.3333, 0.5, 0.3519], ["H", 0.5, 0.8333, 0.3519], ["H", 0.6667, 0.6667, 0.3519], ["H", 0.6667, 0.1667, 0.3519], ["H", 0.8333, 0.5, 0.3519], ["H", 0.0, 0.8333, 0.3519], ["H", 1.0, 0.3333, 0.3519], ["Ga", 0.9919, 0.4923, 0.9981], ["Ga", 0.1628, 0.8314, 0.9988], ["Ga", 0.9986, 0.9994, 0.008], ["Ga", 0.1686, 0.343, 0.9994], ["Ga", 0.3406, 0.668, 0.9982], ["Ga", 0.3289, 0.172, 0.9994], ["Ga", 0.502, 0.5008, 0.003], ["Ga", 0.67, 0.8278, 0.0037], ["Ga", 0.4922, 0.0003, 0.9998], ["Ga", 0.6632, 0.3316, 0.0012], ["Ga", 0.8338, 0.664, 0.0003], ["Ga", 0.8181, 0.1535, 0.9968], ["N", 0.1661, 0.663, 0.0113], ["N", 0.3259, 0.0022, 0.0131], ["N", 0.1626, 0.1706, 0.0138], ["N", 0.3354, 0.5027, 0.0152], ["N", 0.503, 0.8365, 0.0142], ["N", 0.4959, 0.3302, 0.0155], ["N", 0.6708, 0.6641, 0.0166], ["N", 0.8329, 0.9993, 0.0152], ["N", 0.6606, 0.1635, 0.0142], ["N", 0.8321, 0.4988, 0.0144], ["N", 0.9989, 0.8318, 0.0148], ["N", 0.9914, 0.3242, 0.0121], ["Ga", 0.1668, 0.6653, 0.0557], ["Ga", 0.3327, 0.0006, 0.0565], ["Ga", 0.1685, 0.1694, 0.0577], ["Ga", 0.3338, 0.501, 0.0575], ["Ga", 0.4995, 0.8335, 0.057], ["Ga", 0.4999, 0.3327, 0.0576], ["Ga", 0.6675, 0.666, 0.0584], ["Ga", 0.832, 0.0009, 0.0583], ["Ga", 0.666, 0.166, 0.0568], ["Ga", 0.8334, 0.4996, 0.0571], ["Ga", 0.9999, 0.8312, 0.0581], ["Ga", 0.9982, 0.3316, 0.0558], ["N", 0.0, 0.5, 0.0712], ["N", 0.1667, 0.8333, 0.0712], ["N", 0.0, 0.0, 0.0712], ["N", 0.1667, 0.3333, 0.0712], ["N", 0.3333, 0.6667, 0.0712], ["N", 0.3333, 0.1667, 0.0712], ["N", 0.5, 0.5, 0.0712], ["N", 0.6667, 0.8333, 0.0712], ["N", 0.5, 0.0, 0.0712], ["N", 0.6667, 0.3333, 0.0712], ["N", 0.8333, 0.6667, 0.0712], ["N", 0.8333, 0.1667, 0.0712], ["Ga", 0.0, 0.5, 0.1142], ["Ga", 0.1667, 0.8333, 0.1142], ["Ga", 0.0, 0.0, 0.1142], ["Ga", 0.1667, 0.3333, 0.1142], ["Ga", 0.3333, 0.6667, 0.1142], ["Ga", 0.3333, 0.1667, 0.1142], ["Ga", 0.5, 0.5, 0.1142], ["Ga", 0.6667, 0.8333, 0.1142], ["Ga", 0.5, 0.0, 0.1142], ["Ga", 0.6667, 0.3333, 0.1142], ["Ga", 0.8333, 0.6667, 0.1142], ["Ga", 0.8333, 0.1667, 0.1142], ["N", 0.1667, 0.6667, 0.1283], ["N", 0.3333, 1.0, 0.1283], ["N", 0.1667, 0.1667, 0.1283], ["N", 0.3333, 0.5, 0.1283], ["N", 0.5, 0.8333, 0.1283], ["N", 0.5, 0.3333, 0.1283], ["N", 0.6667, 0.6667, 0.1283], ["N", 0.8333, 1.0, 0.1283], ["N", 0.6667, 0.1667, 0.1283], ["N", 0.8333, 0.5, 0.1283], ["N", 0.0, 0.8333, 0.1283], ["N", 1.0, 0.3333, 0.1283], ["Ga", 0.1667, 0.6667, 0.1713], ["Ga", 0.3333, 1.0, 0.1713], ["Ga", 0.1667, 0.1667, 0.1713], ["Ga", 0.3333, 0.5, 0.1713], ["Ga", 0.5, 0.8333, 0.1713], ["Ga", 0.5, 0.3333, 0.1713], ["Ga", 0.6667, 0.6667, 0.1713], ["Ga", 0.8333, 1.0, 0.1713], ["Ga", 0.6667, 0.1667, 0.1713], ["Ga", 0.8333, 0.5, 0.1713], ["Ga", 0.0, 0.8333, 0.1713], ["Ga", 1.0, 0.3333, 0.1713], ["N", 0.0, 0.5, 0.1854], ["N", 0.1667, 0.8333, 0.1854], ["N", 0.0, 0.0, 0.1854], ["N", 0.1667, 0.3333, 0.1854], ["N", 0.3333, 0.6667, 0.1854], ["N", 0.3333, 0.1667, 0.1854], ["N", 0.5, 0.5, 0.1854], ["N", 0.6667, 0.8333, 0.1854], ["N", 0.5, 0.0, 0.1854], ["N", 0.6667, 0.3333, 0.1854], ["N", 0.8333, 0.6667, 0.1854], ["N", 0.8333, 0.1667, 0.1854], ["Ga", 0.0, 0.5, 0.2284], ["Ga", 0.1667, 0.8333, 0.2284], ["Ga", 0.0, 0.0, 0.2284], ["Ga", 0.1667, 0.3333, 0.2284], ["Ga", 0.3333, 0.6667, 0.2284], ["Ga", 0.3333, 0.1667, 0.2284], ["Ga", 0.5, 0.5, 0.2284], ["Ga", 0.6667, 0.8333, 0.2284], ["Ga", 0.5, 0.0, 0.2284], ["Ga", 0.6667, 0.3333, 0.2284], ["Ga", 0.8333, 0.6667, 0.2284], ["Ga", 0.8333, 0.1667, 0.2284], ["N", 0.1667, 0.6667, 0.2425], ["N", 0.3333, 1.0, 0.2425], ["N", 0.1667, 0.1667, 0.2425], ["N", 0.3333, 0.5, 0.2425], ["N", 0.5, 0.8333, 0.2425], ["N", 0.5, 0.3333, 0.2425], ["N", 0.6667, 0.6667, 0.2425], ["N", 0.8333, 1.0, 0.2425], ["N", 0.6667, 0.1667, 0.2425], ["N", 0.8333, 0.5, 0.2425], ["N", 0.0, 0.8333, 0.2425], ["N", 1.0, 0.3333, 0.2425], ["H", 0.3333, 1.0, 0.2649], ["H", 0.1667, 0.1667, 0.2649], ["H", 0.3333, 0.5, 0.2649], ["H", 0.5, 0.8333, 0.2649], ["H", 0.6667, 0.6667, 0.2649], ["H", 0.6667, 0.1667, 0.2649], ["H", 0.8333, 0.5, 0.2649], ["H", 0.0, 0.8333, 0.2649], ["H", 1.0, 0.3333, 0.2649], ["O", 0.1543, 0.4923, 0.9144], ["O", 0.74, 0.9343, 0.814], ["Al", 0.8237, 0.0199, 0.8515], ["O", 0.0014, 0.717, 0.8579], ["Al", 0.2314, 0.6493, 0.8926], ["Al", 0.0745, 0.8975, 0.8456], ["O", 0.4947, 0.5678, 0.8557], ["O", 0.447, 0.4876, 0.6564], ["O", 0.2116, 0.4005, 0.9605], ["O", 0.8244, 0.2791, 0.9182], ["Al", 0.2008, 0.6592, 0.6746], ["Al", 0.3624, 0.1769, 0.8368], ["Al", 0.753, 0.2608, 0.7716], ["O", 0.1566, 0.2935, 0.6591], ["O", 0.8426, 0.6773, 0.9593], ["Al", 0.4485, 0.3035, 0.7772], ["O", 0.6856, 0.5107, 0.8616], ["Al", 0.327, 0.5411, 0.9324], ["Al", 0.0466, 0.7562, 0.7857], ["Al", 0.5281, 0.4669, 0.8883], ["O", 0.1326, 0.6697, 0.8058], ["Al", 0.3027, 0.1269, 0.8923], ["O", 0.7285, 0.0648, 0.9622], ["Al", 0.0507, 0.6059, 0.8398], ["Al", 0.0009, 0.2107, 0.748], ["Al", 0.5795, 0.5049, 0.8321], ["O", 0.8104, 0.3266, 0.8049], ["Al", 0.7185, 0.9782, 0.7775], ["O", 0.8427, 0.8237, 0.7076], ["O", 0.311, 0.1319, 0.7728], ["O", 0.5641, 0.3759, 0.711], ["O", 0.4351, 0.0684, 0.8189], ["Al", 0.9891, 0.0022, 0.8945], ["Al", 0.9976, 0.737, 0.9307], ["O", 0.1581, 0.1383, 0.9065], ["O", 0.5378, 0.6258, 0.7096], ["O", 0.6083, 0.3977, 0.9144], ["O", 0.772, 0.0013, 0.688], ["Al", 0.7641, 0.3963, 0.9311], ["O", 0.8235, 0.148, 0.76], ["O", 0.4172, 0.2787, 0.8708], ["O", 0.3982, 0.6831, 0.9592], ["O", 0.7368, 0.6176, 0.7483], ["Al", 0.1188, 0.2726, 0.8161], ["O", 0.145, 0.3867, 0.7447], ["O", 0.2311, 0.4611, 0.8062], ["Al", 0.5517, 0.9977, 0.8242], ["Al", 0.4676, 0.449, 0.7214], ["Al", 0.2765, 0.9389, 0.7159], ["O", 0.5257, 0.0276, 0.6596], ["Al", 0.8661, 0.5628, 0.7358], ["Al", 0.1953, 0.2572, 0.9361], ["O", 0.8616, 0.2161, 0.6541], ["O", 0.437, 0.9339, 0.9611], ["Al", 0.369, 0.7838, 0.7376], ["Al", 0.591, 0.7527, 0.8319], ["O", 0.4551, 0.7972, 0.8245], ["Al", 0.282, 0.6512, 0.8144], ["O", 0.6892, 0.3332, 0.6573], ["Al", 0.8027, 0.8647, 0.6717], ["O", 0.3281, 0.9127, 0.7533], ["O", 0.4281, 0.1015, 0.7078], ["O", 0.2403, 0.0192, 0.861], ["O", 0.2597, 0.7748, 0.7065], ["Al", 0.8524, 0.5638, 0.8739], ["O", 0.699, 0.1056, 0.8472], ["O", 0.3703, 0.4076, 0.9189], ["O", 0.5602, 0.2246, 0.7648], ["O", 0.6717, 0.8042, 0.9635], ["O", 0.2762, 0.5627, 0.6946], ["Al", 0.5272, 0.1848, 0.6736], ["O", 0.962, 0.014, 0.6576], ["O", 0.1072, 0.9038, 0.704], ["O", 0.0657, 0.1791, 0.7815], ["O", 0.4186, 0.4316, 0.76], ["O", 0.8826, 0.691, 0.8026], ["O", 0.6367, 0.3211, 0.9615], ["O", 0.6721, 0.8467, 0.8634], ["O", 0.1912, 0.765, 0.9117], ["O", 0.8867, 0.5644, 0.9121], ["Al", 0.9445, 0.1491, 0.6793], ["O", 0.717, 0.8315, 0.7612], ["O", 0.5813, 0.0173, 0.7847], ["Al", 0.7997, 0.1017, 0.9238], ["O", 0.1321, 0.77, 0.6573], ["O", 0.0323, 0.5006, 0.6582], ["O", 0.9984, 0.2052, 0.9397], ["O", 0.3987, 0.6781, 0.9023], ["O", 0.9642, 0.9641, 0.8555], ["O", 0.0184, 0.1161, 0.7177], ["O", 0.3458, 0.6643, 0.7669], ["Al", 0.0034, 0.9519, 0.7248], ["Al", 0.7668, 0.7158, 0.7825], ["Al", 0.2865, 0.4844, 0.7683], ["O", 0.8713, 0.0662, 0.8916], ["O", 0.6278, 0.9262, 0.9166], ["Al", 0.8665, 0.358, 0.6766], ["O", 0.9665, 0.2207, 0.8374], ["O", 0.6219, 0.6446, 0.8071], ["O", 0.8583, 0.739, 0.6568], ["Al", 0.6924, 0.7325, 0.729], ["O", 0.9454, 0.4534, 0.9592], ["O", 0.7851, 0.3802, 0.7428], ["Al", 0.1662, 0.392, 0.7049], ["O", 0.9644, 0.8549, 0.9126], ["O", 0.3224, 0.2277, 0.9609], ["O", 0.0209, 0.6768, 0.7522], ["O", 0.3679, 0.0716, 0.9198], ["Al", 0.8413, 0.28, 0.8384], ["O", 0.2146, 0.185, 0.8215], ["O", 0.1404, 0.84, 0.9588], ["Al", 0.3228, 0.3151, 0.6689], ["Al", 0.0038, 0.3695, 0.9339], ["Al", 0.4937, 0.3471, 0.9449], ["Al", 0.5812, 0.7729, 0.8954], ["Al", 0.4539, 0.6418, 0.6744], ["O", 0.6832, 0.1967, 0.7004], ["O", 0.1283, 0.9148, 0.8084], ["O", 0.907, 0.5742, 0.6979], ["Al", 0.2974, 0.9103, 0.9357], ["O", 0.4923, 0.3428, 0.814], ["O", 0.5486, 0.5115, 0.9639], ["O", 0.2072, 0.6228, 0.8541], ["O", 0.5316, 0.8811, 0.7195], ["O", 0.3544, 0.7043, 0.6526], ["Al", 0.4242, 0.0494, 0.7785], ["O", 0.3799, 0.2, 0.6565], ["O", 0.0183, 0.9301, 0.762], ["Al", 0.6087, 0.2624, 0.7261], ["O", 0.625, 0.6499, 0.9101], ["O", 0.9093, 0.4517, 0.8558], ["O", 0.9799, 0.3101, 0.7008], ["Al", 0.6839, 0.6658, 0.9463], ["Al", 0.6204, 0.0107, 0.6926], ["Al", 0.1369, 0.0604, 0.7878], ["O", 0.3018, 0.3415, 0.7058], ["Al", 0.9893, 0.742, 0.6811], ["Al", 0.5609, 0.8767, 0.952], ["O", 0.6266, 0.7765, 0.6569]]}, "structure_after_r2scan": {"lattice_angstrom": [[9.567, 5.524, 0.0], [-9.567, 5.524, 0.0], [0.0, 0.0, 45.487]], "sites_fractional": [["Ga", 0.0067, 0.5018, 0.6175], ["Ga", 0.1627, 0.827, 0.6178], ["Ga", 0.9982, 0.0034, 0.6179], ["Ga", 0.1616, 0.3312, 0.6177], ["Ga", 0.3346, 0.6701, 0.6132], ["Ga", 0.3387, 0.1665, 0.6155], ["Ga", 0.4966, 0.4995, 0.6162], ["Ga", 0.6576, 0.8257, 0.6162], ["Ga", 0.5046, 0.0005, 0.6184], ["Ga", 0.6736, 0.3388, 0.6171], ["Ga", 0.8366, 0.675, 0.6178], ["Ga", 0.8319, 0.1696, 0.6153], ["N", 0.1667, 0.6669, 0.6013], ["N", 0.3335, 0.9958, 0.6046], ["N", 0.169, 0.1665, 0.6035], ["N", 0.3293, 0.498, 0.6021], ["N", 0.5023, 0.8379, 0.6015], ["N", 0.5044, 0.3366, 0.6026], ["N", 0.6654, 0.6633, 0.6026], ["N", 0.8275, 0.997, 0.6032], ["N", 0.665, 0.1684, 0.6021], ["N", 0.8401, 0.5079, 0.6042], ["N", 0.0038, 0.84, 0.603], ["N", 0.0019, 0.3347, 0.6016], ["Ga", 0.1658, 0.6664, 0.5593], ["Ga", 0.3333, 0.9985, 0.5606], ["Ga", 0.1665, 0.1665, 0.5602], ["Ga", 0.3321, 0.4988, 0.5596], ["Ga", 0.5012, 0.8352, 0.5592], ["Ga", 0.5014, 0.3343, 0.5598], ["Ga", 0.6668, 0.666, 0.5598], ["Ga", 0.8324, 0.9995, 0.5602], ["Ga", 0.6661, 0.1666, 0.5598], ["Ga", 0.8346, 0.5015, 0.5607], ["Ga", 0.0009, 0.8347, 0.5603], ["Ga", 0.001, 0.3342, 0.5595], ["N", 0.0, 0.5, 0.5457], ["N", 0.1667, 0.8333, 0.5457], ["N", 0.0, 0.0, 0.5457], ["N", 0.1667, 0.3333, 0.5457], ["N", 0.3333, 0.6667, 0.5457], ["N", 0.3333, 0.1667, 0.5457], ["N", 0.5, 0.5, 0.5457], ["N", 0.6667, 0.8333, 0.5457], ["N", 0.5, 0.0, 0.5457], ["N", 0.6667, 0.3333, 0.5457], ["N", 0.8333, 0.6667, 0.5457], ["N", 0.8333, 0.1667, 0.5457], ["Ga", 0.0, 0.5, 0.5026], ["Ga", 0.1667, 0.8333, 0.5026], ["Ga", 0.0, 0.0, 0.5026], ["Ga", 0.1667, 0.3333, 0.5026], ["Ga", 0.3333, 0.6667, 0.5026], ["Ga", 0.3333, 0.1667, 0.5026], ["Ga", 0.5, 0.5, 0.5026], ["Ga", 0.6667, 0.8333, 0.5026], ["Ga", 0.5, 0.0, 0.5026], ["Ga", 0.6667, 0.3333, 0.5026], ["Ga", 0.8333, 0.6667, 0.5026], ["Ga", 0.8333, 0.1667, 0.5026], ["N", 0.1667, 0.6667, 0.4886], ["N", 0.3333, 1.0, 0.4886], ["N", 0.1667, 0.1667, 0.4886], ["N", 0.3333, 0.5, 0.4886], ["N", 0.5, 0.8333, 0.4886], ["N", 0.5, 0.3333, 0.4886], ["N", 0.6667, 0.6667, 0.4886], ["N", 0.8333, 1.0, 0.4886], ["N", 0.6667, 0.1667, 0.4886], ["N", 0.8333, 0.5, 0.4886], ["N", 0.0, 0.8333, 0.4886], ["N", 1.0, 0.3333, 0.4886], ["Ga", 0.1667, 0.6667, 0.4455], ["Ga", 0.3333, 1.0, 0.4455], ["Ga", 0.1667, 0.1667, 0.4455], ["Ga", 0.3333, 0.5, 0.4455], ["Ga", 0.5, 0.8333, 0.4455], ["Ga", 0.5, 0.3333, 0.4455], ["Ga", 0.6667, 0.6667, 0.4455], ["Ga", 0.8333, 1.0, 0.4455], ["Ga", 0.6667, 0.1667, 0.4455], ["Ga", 0.8333, 0.5, 0.4455], ["Ga", 0.0, 0.8333, 0.4455], ["Ga", 1.0, 0.3333, 0.4455], ["N", 0.0, 0.5, 0.4315], ["N", 0.1667, 0.8333, 0.4315], ["N", 0.0, 0.0, 0.4315], ["N", 0.1667, 0.3333, 0.4315], ["N", 0.3333, 0.6667, 0.4315], ["N", 0.3333, 0.1667, 0.4315], ["N", 0.5, 0.5, 0.4315], ["N", 0.6667, 0.8333, 0.4315], ["N", 0.5, 0.0, 0.4315], ["N", 0.6667, 0.3333, 0.4315], ["N", 0.8333, 0.6667, 0.4315], ["N", 0.8333, 0.1667, 0.4315], ["Ga", 0.0, 0.5, 0.3884], ["Ga", 0.1667, 0.8333, 0.3884], ["Ga", 0.0, 0.0, 0.3884], ["Ga", 0.1667, 0.3333, 0.3884], ["Ga", 0.3333, 0.6667, 0.3884], ["Ga", 0.3333, 0.1667, 0.3884], ["Ga", 0.5, 0.5, 0.3884], ["Ga", 0.6667, 0.8333, 0.3884], ["Ga", 0.5, 0.0, 0.3884], ["Ga", 0.6667, 0.3333, 0.3884], ["Ga", 0.8333, 0.6667, 0.3884], ["Ga", 0.8333, 0.1667, 0.3884], ["N", 0.1667, 0.6667, 0.3744], ["N", 0.3333, 1.0, 0.3744], ["N", 0.1667, 0.1667, 0.3744], ["N", 0.3333, 0.5, 0.3744], ["N", 0.5, 0.8333, 0.3744], ["N", 0.5, 0.3333, 0.3744], ["N", 0.6667, 0.6667, 0.3744], ["N", 0.8333, 1.0, 0.3744], ["N", 0.6667, 0.1667, 0.3744], ["N", 0.8333, 0.5, 0.3744], ["N", 0.0, 0.8333, 0.3744], ["N", 1.0, 0.3333, 0.3744], ["H", 0.3333, 1.0, 0.3519], ["H", 0.1667, 0.1667, 0.3519], ["H", 0.3333, 0.5, 0.3519], ["H", 0.5, 0.8333, 0.3519], ["H", 0.6667, 0.6667, 0.3519], ["H", 0.6667, 0.1667, 0.3519], ["H", 0.8333, 0.5, 0.3519], ["H", 0.0, 0.8333, 0.3519], ["H", 1.0, 0.3333, 0.3519], ["Ga", 0.9927, 0.492, 0.9979], ["Ga", 0.1636, 0.8313, 0.9987], ["Ga", 0.9996, 0.9997, 0.0071], ["Ga", 0.1697, 0.3431, 0.9992], ["Ga", 0.341, 0.6678, 0.9979], ["Ga", 0.3303, 0.1722, 0.9991], ["Ga", 0.5029, 0.501, 0.0026], ["Ga", 0.671, 0.8279, 0.0034], ["Ga", 0.4931, 0.0, 0.9995], ["Ga", 0.6641, 0.3317, 0.0009], ["Ga", 0.8347, 0.664, 0.0001], ["Ga", 0.8191, 0.1534, 0.9966], ["N", 0.1668, 0.6629, 0.0113], ["N", 0.3272, 0.0021, 0.0129], ["N", 0.164, 0.1708, 0.0136], ["N", 0.3367, 0.5033, 0.0151], ["N", 0.5036, 0.8363, 0.0141], ["N", 0.497, 0.3307, 0.0153], ["N", 0.6716, 0.6641, 0.0164], ["N", 0.8337, 0.9992, 0.015], ["N", 0.6615, 0.1635, 0.014], ["N", 0.8331, 0.4988, 0.0143], ["N", 0.9998, 0.8322, 0.0146], ["N", 0.9925, 0.3243, 0.0121], ["Ga", 0.1668, 0.6653, 0.0555], ["Ga", 0.3328, 0.0007, 0.0563], ["Ga", 0.1684, 0.1694, 0.0574], ["Ga", 0.334, 0.5012, 0.0573], ["Ga", 0.4995, 0.8336, 0.0568], ["Ga", 0.5, 0.3329, 0.0574], ["Ga", 0.6675, 0.6659, 0.0582], ["Ga", 0.8322, 0.001, 0.058], ["Ga", 0.666, 0.1661, 0.0566], ["Ga", 0.8334, 0.4996, 0.0568], ["Ga", 0.9998, 0.8313, 0.0578], ["Ga", 0.9982, 0.3316, 0.0556], ["N", 0.0, 0.5, 0.0712], ["N", 0.1667, 0.8333, 0.0712], ["N", 0.0, 0.0, 0.0712], ["N", 0.1667, 0.3333, 0.0712], ["N", 0.3333, 0.6667, 0.0712], ["N", 0.3333, 0.1667, 0.0712], ["N", 0.5, 0.5, 0.0712], ["N", 0.6667, 0.8333, 0.0712], ["N", 0.5, 0.0, 0.0712], ["N", 0.6667, 0.3333, 0.0712], ["N", 0.8333, 0.6667, 0.0712], ["N", 0.8333, 0.1667, 0.0712], ["Ga", 0.0, 0.5, 0.1142], ["Ga", 0.1667, 0.8333, 0.1142], ["Ga", 0.0, 0.0, 0.1142], ["Ga", 0.1667, 0.3333, 0.1142], ["Ga", 0.3333, 0.6667, 0.1142], ["Ga", 0.3333, 0.1667, 0.1142], ["Ga", 0.5, 0.5, 0.1142], ["Ga", 0.6667, 0.8333, 0.1142], ["Ga", 0.5, 0.0, 0.1142], ["Ga", 0.6667, 0.3333, 0.1142], ["Ga", 0.8333, 0.6667, 0.1142], ["Ga", 0.8333, 0.1667, 0.1142], ["N", 0.1667, 0.6667, 0.1283], ["N", 0.3333, 1.0, 0.1283], ["N", 0.1667, 0.1667, 0.1283], ["N", 0.3333, 0.5, 0.1283], ["N", 0.5, 0.8333, 0.1283], ["N", 0.5, 0.3333, 0.1283], ["N", 0.6667, 0.6667, 0.1283], ["N", 0.8333, 1.0, 0.1283], ["N", 0.6667, 0.1667, 0.1283], ["N", 0.8333, 0.5, 0.1283], ["N", 0.0, 0.8333, 0.1283], ["N", 1.0, 0.3333, 0.1283], ["Ga", 0.1667, 0.6667, 0.1713], ["Ga", 0.3333, 1.0, 0.1713], ["Ga", 0.1667, 0.1667, 0.1713], ["Ga", 0.3333, 0.5, 0.1713], ["Ga", 0.5, 0.8333, 0.1713], ["Ga", 0.5, 0.3333, 0.1713], ["Ga", 0.6667, 0.6667, 0.1713], ["Ga", 0.8333, 1.0, 0.1713], ["Ga", 0.6667, 0.1667, 0.1713], ["Ga", 0.8333, 0.5, 0.1713], ["Ga", 0.0, 0.8333, 0.1713], ["Ga", 1.0, 0.3333, 0.1713], ["N", 0.0, 0.5, 0.1854], ["N", 0.1667, 0.8333, 0.1854], ["N", 0.0, 0.0, 0.1854], ["N", 0.1667, 0.3333, 0.1854], ["N", 0.3333, 0.6667, 0.1854], ["N", 0.3333, 0.1667, 0.1854], ["N", 0.5, 0.5, 0.1854], ["N", 0.6667, 0.8333, 0.1854], ["N", 0.5, 0.0, 0.1854], ["N", 0.6667, 0.3333, 0.1854], ["N", 0.8333, 0.6667, 0.1854], ["N", 0.8333, 0.1667, 0.1854], ["Ga", 0.0, 0.5, 0.2284], ["Ga", 0.1667, 0.8333, 0.2284], ["Ga", 0.0, 0.0, 0.2284], ["Ga", 0.1667, 0.3333, 0.2284], ["Ga", 0.3333, 0.6667, 0.2284], ["Ga", 0.3333, 0.1667, 0.2284], ["Ga", 0.5, 0.5, 0.2284], ["Ga", 0.6667, 0.8333, 0.2284], ["Ga", 0.5, 0.0, 0.2284], ["Ga", 0.6667, 0.3333, 0.2284], ["Ga", 0.8333, 0.6667, 0.2284], ["Ga", 0.8333, 0.1667, 0.2284], ["N", 0.1667, 0.6667, 0.2425], ["N", 0.3333, 1.0, 0.2425], ["N", 0.1667, 0.1667, 0.2425], ["N", 0.3333, 0.5, 0.2425], ["N", 0.5, 0.8333, 0.2425], ["N", 0.5, 0.3333, 0.2425], ["N", 0.6667, 0.6667, 0.2425], ["N", 0.8333, 1.0, 0.2425], ["N", 0.6667, 0.1667, 0.2425], ["N", 0.8333, 0.5, 0.2425], ["N", 0.0, 0.8333, 0.2425], ["N", 1.0, 0.3333, 0.2425], ["H", 0.3333, 1.0, 0.2649], ["H", 0.1667, 0.1667, 0.2649], ["H", 0.3333, 0.5, 0.2649], ["H", 0.5, 0.8333, 0.2649], ["H", 0.6667, 0.6667, 0.2649], ["H", 0.6667, 0.1667, 0.2649], ["H", 0.8333, 0.5, 0.2649], ["H", 0.0, 0.8333, 0.2649], ["H", 1.0, 0.3333, 0.2649], ["O", 0.154, 0.4887, 0.9144], ["O", 0.739, 0.9269, 0.8141], ["Al", 0.8213, 0.0142, 0.8513], ["O", 0.9984, 0.7113, 0.8576], ["Al", 0.2294, 0.6445, 0.8924], ["Al", 0.072, 0.8924, 0.8456], ["O", 0.4903, 0.5596, 0.8562], ["O", 0.445, 0.4864, 0.6562], ["O", 0.2157, 0.3988, 0.9605], ["O", 0.8229, 0.2766, 0.918], ["Al", 0.1978, 0.6552, 0.6748], ["Al", 0.3608, 0.1708, 0.8368], ["Al", 0.7547, 0.2604, 0.7716], ["O", 0.1566, 0.2918, 0.6585], ["O", 0.8427, 0.6757, 0.9591], ["Al", 0.4476, 0.2972, 0.7774], ["O", 0.6833, 0.5069, 0.8614], ["Al", 0.3274, 0.5395, 0.9323], ["Al", 0.041, 0.7497, 0.7858], ["Al", 0.5254, 0.4629, 0.8879], ["O", 0.1282, 0.6626, 0.8058], ["Al", 0.3015, 0.122, 0.8921], ["O", 0.729, 0.0639, 0.962], ["Al", 0.0473, 0.5992, 0.8398], ["Al", 0.9986, 0.205, 0.7487], ["Al", 0.5747, 0.4983, 0.8322], ["O", 0.8114, 0.3235, 0.805], ["Al", 0.7158, 0.9727, 0.7779], ["O", 0.8405, 0.8214, 0.7076], ["O", 0.311, 0.1261, 0.7731], ["O", 0.5602, 0.3675, 0.7102], ["O", 0.4322, 0.0622, 0.8191], ["Al", 0.989, 0.0006, 0.8944], ["Al", 0.9972, 0.7345, 0.9304], ["O", 0.1584, 0.1369, 0.9063], ["O", 0.5358, 0.6194, 0.7095], ["O", 0.6071, 0.3948, 0.9141], ["O", 0.768, 0.998, 0.688], ["Al", 0.7621, 0.3938, 0.9307], ["O", 0.8208, 0.1433, 0.7604], ["O", 0.4161, 0.273, 0.8709], ["O", 0.3989, 0.6817, 0.959], ["O", 0.7308, 0.6108, 0.7479], ["Al", 0.117, 0.2663, 0.8164], ["O", 0.1421, 0.3806, 0.7448], ["O", 0.2285, 0.4552, 0.8062], ["Al", 0.5472, 0.9907, 0.8245], ["Al", 0.4668, 0.4432, 0.7215], ["Al", 0.2728, 0.9345, 0.7162], ["O", 0.5243, 0.0261, 0.6592], ["Al", 0.8636, 0.5595, 0.7356], ["Al", 0.1961, 0.2561, 0.9358], ["O", 0.8594, 0.2128, 0.654], ["O", 0.4365, 0.9316, 0.9609], ["Al", 0.3638, 0.776, 0.7371], ["Al", 0.5884, 0.7478, 0.8318], ["O", 0.4509, 0.7902, 0.8248], ["Al", 0.2782, 0.6444, 0.8145], ["O", 0.6886, 0.3298, 0.6573], ["Al", 0.8001, 0.8624, 0.6718], ["O", 0.3275, 0.9075, 0.7531], ["O", 0.425, 0.0956, 0.7077], ["O", 0.2376, 0.0138, 0.8611], ["O", 0.2522, 0.769, 0.7067], ["Al", 0.8495, 0.5594, 0.8737], ["O", 0.6968, 0.0994, 0.8469], ["O", 0.3711, 0.4063, 0.9187], ["O", 0.5603, 0.2182, 0.765], ["O", 0.6718, 0.8033, 0.9633], ["O", 0.2738, 0.5594, 0.695], ["Al", 0.5254, 0.1831, 0.674], ["O", 0.9588, 0.0122, 0.6575], ["O", 0.1054, 0.9024, 0.7033], ["O", 0.064, 0.1738, 0.7819], ["O", 0.4154, 0.4237, 0.7599], ["O", 0.8762, 0.6861, 0.8021], ["O", 0.6375, 0.3217, 0.9613], ["O", 0.6695, 0.8414, 0.8635], ["O", 0.1886, 0.7593, 0.9116], ["O", 0.8846, 0.562, 0.9119], ["Al", 0.9401, 0.1456, 0.6797], ["O", 0.7136, 0.826, 0.7612], ["O", 0.5754, 0.0059, 0.7851], ["Al", 0.7982, 0.0991, 0.9234], ["O", 0.1297, 0.7663, 0.6569], ["O", 0.0303, 0.4981, 0.658], ["O", 0.9994, 0.2045, 0.9397], ["O", 0.3973, 0.6758, 0.9023], ["O", 0.9625, 0.9598, 0.8556], ["O", 0.0146, 0.1136, 0.7175], ["O", 0.3422, 0.6574, 0.7664], ["Al", 0.0023, 0.9503, 0.7244], ["Al", 0.757, 0.7058, 0.7824], ["Al", 0.2844, 0.4782, 0.7683], ["O", 0.8702, 0.0631, 0.8917], ["O", 0.6262, 0.9246, 0.9164], ["Al", 0.8644, 0.3543, 0.6765], ["O", 0.964, 0.2144, 0.8376], ["O", 0.613, 0.6361, 0.807], ["O", 0.8581, 0.7387, 0.6566], ["Al", 0.6898, 0.7286, 0.7289], ["O", 0.9464, 0.4521, 0.959], ["O", 0.7833, 0.3771, 0.7426], ["Al", 0.1637, 0.388, 0.7052], ["O", 0.9655, 0.8548, 0.913], ["O", 0.324, 0.2255, 0.9604], ["O", 0.0172, 0.6728, 0.7521], ["O", 0.367, 0.0647, 0.9191], ["Al", 0.839, 0.274, 0.8386], ["O", 0.2141, 0.1802, 0.8215], ["O", 0.14, 0.8362, 0.9588], ["Al", 0.3218, 0.314, 0.6688], ["Al", 0.002, 0.367, 0.9335], ["Al", 0.494, 0.348, 0.9446], ["Al", 0.5797, 0.7701, 0.8954], ["Al", 0.4519, 0.6395, 0.675], ["O", 0.6795, 0.1908, 0.7004], ["O", 0.1238, 0.9085, 0.8084], ["O", 0.9036, 0.5721, 0.6976], ["Al", 0.2954, 0.9046, 0.9354], ["O", 0.4917, 0.3366, 0.814], ["O", 0.5496, 0.5117, 0.9636], ["O", 0.2038, 0.6165, 0.8541], ["O", 0.5237, 0.8696, 0.7179], ["O", 0.3513, 0.6993, 0.6527], ["Al", 0.4231, 0.0424, 0.7787], ["O", 0.3801, 0.1998, 0.6564], ["O", 0.022, 0.9308, 0.7611], ["Al", 0.6064, 0.2564, 0.7263], ["O", 0.6245, 0.6485, 0.9101], ["O", 0.9061, 0.4459, 0.8561], ["O", 0.9781, 0.3086, 0.7003], ["Al", 0.685, 0.6656, 0.946], ["Al", 0.6149, 0.0047, 0.6923], ["Al", 0.1366, 0.0557, 0.7877], ["O", 0.3006, 0.339, 0.7057], ["Al", 0.988, 0.7399, 0.681], ["Al", 0.5614, 0.8762, 0.9518], ["O", 0.6246, 0.7738, 0.6568]]}, "definitions": "The barrier for holes is the channel's valence edge less the insulator's, and that for electrons is the insulator's conduction edge less the channel's. By our own rule, the glass's valence edge passes over one filled level for every 20 anions, which in oxides usually puts it 0.2 to 0.7 eV under the highest, and with nitrogen can put it further. Its conduction edge passes over up to as many empty levels that are spread over fewer than ten atoms.", "notes_on_the_results": {"known_limit": "Against 12 measured cases on GaN and SiC, ten of this method's conduction edges were within about 0.8 eV, as often high as low. MgO's was about 3 eV too low, and that of an oxide of Al and Ti 1.5 eV too high. So a change in the barrier for electrons between insulators was no better than predicting none. "}, "run_times": ["r²SCAN and HSE06 on the channel's crystal (4 atoms): 11 s on 16 vCPUs (Intel Xeon).", "melt, quench and vibrations of the glass with PET-MAD, 6 runs (125 atoms): 1,840 to 2,189 s each on 4 vCPUs (Intel Xeon).", "r²SCAN relaxation of the glass in the DFT code, 6 runs (125 atoms): 111 to 282 s each on 16 vCPUs (AMD EPYC, Intel Xeon).", "levels of the glass in the DFT code, once with HSE06 and twice with dielectric-dependent PBE0, 6 runs (125 atoms): 141 to 354 s each on 16 vCPUs (AMD EPYC, Intel Xeon).", "melt and quench of the insulator on the channel with PET-MAD, 10 runs (307 atoms): 891 to 2,521 s each on 16 vCPUs (AMD EPYC, Intel Xeon).", "r²SCAN relaxation of the stack in the DFT code, 10 runs (397 atoms): 236 to 641 s each on 16 vCPUs (AMD EPYC, Intel Xeon)."]}